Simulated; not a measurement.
{"fragment": "CHCHCHCC", "formula": "C5H3", "face": "θ-CuAl₂(001)", "about": "Part of a network of reactions for the thermal atomic layer deposition of CuAl2 on itself. The slab was cut from the crystal at rev-vdW-DF2's lattice (a = 6.044, c = 4.870 Å), and is 7.1 Å thick, with its lowest 55% of atoms held and Al outermost. In rev-vdW-DF2 it had the lowest surface energy of 29 endings of 9 low-index faces that aren't polar, each in its smallest cell, at chemical potentials midway between those of the film's equilibria with its two neighbouring solids. In rev-vdW-DF2's tests of this slab with Cl, CO and an adatom, a finer k-mesh than the energies' moved an energy of adsorption by up to 0.07 eV (5.8%), a wider cell (where the site was the same) by 0.02 eV (1.8%), and more held layers by 0.10 eV (8.0%), where the percentages are of those energies' mean size. The film is taken to be this form of the crystal, though it may grow in another, or be amorphous.", "method": "Plane-wave PAW DFT. rev-vdW-DF2 made the structures and vibrations, from starts that learned potentials proposed, and r²SCAN+rVV10, optB88-vdW and RPBE are single points on those structures. optB88-vdW is close kin to rev-vdW-DF2, so their agreement shows little, and RPBE has no dispersion, so it binds large fragments too weakly. A star marks what is adsorbed. Each fragment is alone in its cell on a clean face, where a film that grows is crowded and rough. Energies are electronic, with no zero-point energy unless they say so. The slab is Al64Cu24, with its lowest 48 atoms held, in a cell of 1.46 nm² by 25 Å, with a dipole correction. Its k-mesh is 3×3 for structures and 3×3 for energies, which are extrapolated from a Gaussian smearing of 0.2 eV. Each energy had a search for lower electronic states. rev-vdW-DF2's also tested for a magnet, and the other methods have spin only where it found one. Free molecules and solids were relaxed in rev-vdW-DF2 too, in cells and meshes of their own, and each method has one cutoff for them and the slab. Atoms count as bonded within 1.22 times the sum of their covalent radii plus 0.1 Å, and hollows of different stacking aren't told apart. Wavenumbers are with the slab held still, so by the reduced mass the stretch of a bond to one of its atoms is too low, by up to about half where that atom is much the lighter.", "search": "The learned potential PET-MAD relaxed 112 starts, which were made by docking it at random sites. It then tried 96 changes to the lowest. Another learned potential relaxed 144 more starts. DFT relaxed 5 of the proposed structures.", "known_errors": ["Against 9 binding energies of H, O and small molecules on Ru, Rh and Ir, derived from measurements, the mean absolute error was 0.33 eV (29% of the mean size) in rev-vdW-DF2, 0.49 (43%) in r²SCAN+rVV10, 0.33 (29%) in optB88-vdW and 0.29 (25%) in RPBE. In rev-vdW-DF2, all of them were too strong. RPBE's error is mostly that of NH₃ and two alkanes, which it binds too weakly or not at all. In rev-vdW-DF2, 7 differences between them of over 0.2 eV (0.61 on average) were 25% off, and 100% had the right sign. So rev-vdW-DF2 missed our pass mark (0.2 eV and 25%, with differences under 50% off and 85% right in sign). Trends between faces are barely tested. No measured case had a halogen, a precursor or a large ligand, or was on Mo or a compound.", "A random 75 early fragments were searched again, about three times as hard and from another seed. In rev-vdW-DF2 that found a state over 0.1 eV lower (3% of a mean formation energy) in 6 of them, by at most 0.8 eV. The larger ones among them had had about 50 to 65 starts on PET-MAD, where later ones have 112."], "first_starts_that_became_something_else_on_PET-MAD": {"cyclo[CCCHCHCH]*": 3, "CHCCHCC* + H*": 1}, "formation_energy_eV": {"reaction": "5 CH4(g) → CHCHCHCC* + 8.5 H2(g)", "rev-vdW-DF2": 6.25, "r²SCAN+rVV10": 6.9, "optB88-vdW": 6.08, "RPBE": 7.73, "range": "1.65 eV, 24% of their mean size (0.82 eV without RPBE)", "signs": "agree"}, "in_rev-vdW-DF2": {"bonded": "C to 2 Al and 1 Cu; C to 1 Al and 1 Cu; C to 1 Al; C to 2 Al", "bonds_to_the_slab_Å": {"C1–Al(s)": [1.98, 1.99], "C1–Cu(s)": [2.07], "C2–Al(s)": [2.04], "C2–Cu(s)": [2.23], "C3–Al(s)": [2.17], "C7–Al(s)": [2.03, 2.06]}, "own_bonds_Å": {"C1–C2": 1.41, "C2–C3": 1.48, "C3–H4": 1.1, "C3–C5": 1.42, "C5–H6": 1.1, "C5–C7": 1.42, "C7–H8": 1.1}, "bader_charge_e": -3.71, "bader_charges_e": {"C1": -1.44, "C2": -0.72, "C3": -0.43, "H4": 0.03, "C5": -0.04, "H6": 0.03, "C7": -1.17, "H8": 0.01}, "work_function_eV": {"clean": 4.06, "with_it": 3.91}, "d_band_centre_of_the_bonded_atoms_when_clean_eV": -3.8, "largest_move_of_a_slab_atom_Å": 0.57, "wavenumbers_cm-1": "186 227 279 299 383 406 439 496 537 606 696 741 780 904 952 1019 1099 1194 1255 1330 1392 2968 3001 3029", "poses_and_their_eV_above_it_on_the_structures_mesh": [["C to 2 Al and 1 Cu; C to 1 Al and 1 Cu; C to 1 Al; C to 2 Al", 0.0], ["C to 2 Al and 1 Cu (×2); C to 1 Al; C to 2 Al", 0.03], ["C to 3 Al; C to 1 Al (×2); C to 2 Al", 0.25], ["C to 3 Al; C to 1 Al; C to 2 Al", 0.27], ["C to 3 Al; C to 2 Al (×2); C to 1 Al (×2)", 0.58]], "structure_Å": "C1 0.00 0.00 0.82; C2 -1.36 -0.19 1.12; C3 -1.90 -1.30 1.95; H4 -1.20 -1.82 2.62; C5 -3.25 -1.18 2.34; H6 -3.60 -1.73 3.22; C7 -4.14 -0.35 1.61; H8 -5.08 -0.10 2.13; Cu(s) -0.84 -0.34 -1.04; Al(s) 0.37 1.86 0.20; Al(s) 1.48 -1.18 0.23; Al(s) -2.96 0.92 0.49; Al(s) -1.86 -2.53 0.17; Al(s) -4.84 -1.30 -0.03"}, "run_times": ["a search for a fragment's poses with the learned potential PET-MAD (96 atoms): 515 s on 16 vCPUs (AMD EPYC).", "relaxations with a learned potential, and not DFT (96 atoms): 25 s on one shared H100.", "rev-vdW-DF2 relaxation of a slab, 6 runs (88 to 96 atoms): 45 to 210 s each on 16 vCPUs (AMD EPYC).", "rev-vdW-DF2 single point on a slab, with a search for lower electronic states, 4 runs (88 to 96 atoms): 29 to 336 s each on 16 vCPUs (AMD EPYC).", "r²SCAN+rVV10 single point on a slab, with a search for lower electronic states, 2 runs (88 to 96 atoms): 112 s each on 16 vCPUs (AMD EPYC).", "optB88-vdW single point on a slab, with a search for lower electronic states, 2 runs (88 to 96 atoms): 32 to 42 s each on 16 vCPUs (AMD EPYC).", "RPBE single point on a slab, with a search for lower electronic states, 2 runs (88 to 96 atoms): 34 to 48 s each on 16 vCPUs (AMD EPYC).", "rev-vdW-DF2 force constants of an adsorbate by finite differences in the DFT code, 2 runs (96 atoms): 541 to 1,793 s each on 16 vCPUs (AMD EPYC, Intel Xeon)."]}